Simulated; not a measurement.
{"step": "TaCpN* → Ta(Cp)* + N*", "abbreviations": {"Cp": "cyclopentadienyl, C5H5"}, "face": "ε-TaN(10-11)", "about": "Part of a network of reactions for the thermal atomic layer deposition of TaN on itself. The slab was cut from the crystal at rev-vdW-DF2's lattice (a = 5.210, c = 2.913 Å), and is 9.2 Å thick, with its lowest 58% of atoms held and N outermost. In rev-vdW-DF2 it had the lowest surface energy of 12 endings with the film's own formula, of 4 low-index faces that aren't polar, each in its smallest cell. In rev-vdW-DF2's tests of this slab with Cl, CO and an adatom, a finer k-mesh than the energies' moved an energy of adsorption by up to 0.02 eV (0.7%), a wider cell (where the site was the same) by 0.006 eV (0.3%), and more held layers by 0.03 eV (1.1%), where the percentages are of those energies' mean size. Vibrations are taken on a rigid slab, so by the reduced mass the stretch of a bond to one of its N, other than H's, can be a quarter or more too low. The film is taken to be this form of the crystal, though it may grow in another, or be amorphous.", "method": "Plane-wave PAW DFT in our DFT code. rev-vdW-DF2 made the structures and vibrations, from starts that learned potentials proposed, and r²SCAN+rVV10, optB88-vdW and RPBE are single points on those structures. optB88-vdW is close kin to rev-vdW-DF2, so their agreement shows little, and RPBE has no dispersion, so it binds large fragments too weakly. A star marks what is adsorbed. Each fragment is alone in its cell on a clean face, where a film that grows is crowded and rough. Energies are electronic, with no zero-point energy unless they say so. The slab is Ta48N48, with its lowest 56 atoms held, in a cell of 1.12 nm² by 25 Å, with a dipole correction. Its k-mesh is 2×2 shifted for structures and 3×3 shifted for energies, which are extrapolated from a Gaussian smearing of 0.2 eV. Each energy had a search for lower electronic states. rev-vdW-DF2's also tested for a magnet, and the other methods have spin only where it found one. Wavenumbers are with the slab held still, so by the reduced mass the stretch of a bond to one of its atoms is too low, by up to about half where that atom is much the lighter. Reactants and products are each at their lowest found, and apart, from runs that aren't among those timed here. Atoms count as bonded within 1.22 times the sum of their covalent radii plus 0.1 Å, and hollows of different stacking aren't told apart.", "search": "The learned potential PET-MAD began 18 scans and 40 guesses with the bonds half made, and refined the lowest, which it also tried at 24 other places. Another learned potential climbed from 32 copies of the lowest tops. DFT tried 2 of the lowest paths, and a lower one may exist. Moves between sites and conformers are taken to be faster than the step. One calculator jumped between all these structures, which is the likely cause of any warning on its trajectory's energy.", "known_errors": ["Against 15 barriers of small molecules on Ru, Rh, Ir and NiAl, derived from measurements (three are those of functionals that match molecular beams, one of them RPBE), the mean absolute error was 0.41 eV (46% of the mean size) in rev-vdW-DF2, 0.50 (55%) in r²SCAN+rVV10, 0.35 (39%) in optB88-vdW and 0.16 (18%) in RPBE. On average rev-vdW-DF2 put the 7 from the gas 0.56 eV (77%) too low, the 5 splittings on the surface 0.29 eV (31%) too low and the 3 recombinations 0.28 eV (22%) too high. In rev-vdW-DF2, 29 differences between them of over 0.2 eV (0.87 on average) were 58% off, and 86% had the right sign. So rev-vdW-DF2 missed our pass mark (0.2 eV and 25%, with differences under 50% off and 85% right in sign). RPBE met it. Trends between faces are barely tested. No measured case had a halogen, a precursor or a large ligand, or was on Mo or a silicide.", "In all 26 whole reactions that were checked against tabulated enthalpies (of metal halides, carbonyls and RuO₄), all four methods put the way from the gaseous precursor to the film too far uphill, by a mean 1.6 to 1.9 eV a molecule (47% to 57% of the mean size). Their spread doesn't show this error, and how it's shared among the steps is unknown.", "A random 162 steps were searched again on PET-MAD alone, about three times as hard and from another seed. In rev-vdW-DF2 its top was over 0.1 eV lower (about 14% of a typical barrier) in 24, and that much higher in 11. Only 10 of the lower ones were converged saddles that lead to the products, and those were at most 0.5 eV lower.", "As a test of the program alone, VASP made r²SCAN+rVV10 single points on the same structures for 1099 steps of smaller fragments without spin. Its barriers differed from our DFT code's by a mean 0.004 eV (0.6% of their mean size), and by at most 0.03."], "outcome": "The top is a saddle that was converged on DFT's forces, with a negative curvature along its mode. DFT relaxations from its two sides gave the structures before and after it. Those could stop at 0.05 eV/Å, so either may be a shelf and no true minimum.", "top_above_the_reactants_eV": {"rev-vdW-DF2": 1.06, "r²SCAN+rVV10": 1.09, "optB88-vdW": 1.0, "RPBE": 0.93, "range": "0.16 eV, 16% of their mean size (0.09 eV without RPBE)"}, "reaction_energy_eV": {"rev-vdW-DF2": 0.71, "r²SCAN+rVV10": 0.7, "optB88-vdW": 0.66, "RPBE": 0.54, "range": "0.17 eV, 26% of their mean size (0.05 eV without RPBE)", "signs": "agree"}, "rates": {"about": "By transition-state theory, at kT/h over the highest in free energy of the top and the two sides, with no tunnelling, diffusion or count of equivalent paths. Where two fragments meet, a constant is per site, and is to be multiplied by both coverages. The adsorbate's atoms vibrate harmonically on a rigid slab, with imaginary modes and those under 50 cm⁻¹ raised to that, which understates the entropy of what is loosely bound.", "°C": [200, 300, 400], "forward": {"rev-vdW-DF2_zero_point_change_to_the_top_eV": -0.03, "rev-vdW-DF2_prefactor_over_the_top_at_300_°C_per_s": "4.8e+12", "log10_rate_constant_per_s": {"rev-vdW-DF2": [1.7, 3.6, 5.0], "r²SCAN+rVV10": [1.4, 3.4, 4.8], "optB88-vdW": [2.4, 4.2, 5.5], "RPBE": [3.1, 4.8, 6.0], "range": [1.7, 1.4, 1.2], "range_without_RPBE": [1.0, 0.8, 0.7]}}, "backward": {"rev-vdW-DF2_zero_point_change_to_the_top_eV": -0.01, "rev-vdW-DF2_prefactor_over_the_top_at_300_°C_per_s": "4.2e+12", "log10_rate_constant_per_s": {"rev-vdW-DF2": [9.0, 9.6, 10.1], "r²SCAN+rVV10": [8.6, 9.3, 9.8], "optB88-vdW": [9.1, 9.7, 10.2], "RPBE": [8.6, 9.3, 9.8], "range": [0.5, 0.4, 0.4], "range_without_RPBE": [0.5, 0.4, 0.4]}}}, "in_rev-vdW-DF2": {"apart": {"TaCpN*": "Ta to 2 N and 4 Ta; C to 1 Ta; N to 2 Ta", "Ta(Cp)*": "Ta to 2 N and 4 Ta; C to 1 Ta", "N*": "N to 3 Ta"}, "along_the_path": {"before": {"eV_against_the_top_on_the_structures_mesh": -1.06, "parting_Ta1–N12_Å": 2.07, "bonded": "Ta to 2 N and 4 Ta; N to 2 Ta"}, "top": {"eV_against_the_top_on_the_structures_mesh": 0.0, "parting_Ta1–N12_Å": 3.5, "bonded": "Ta to 2 N and 4 Ta; C to 1 Ta; N to 3 Ta"}, "after": {"eV_against_the_top_on_the_structures_mesh": -0.02, "parting_Ta1–N12_Å": 3.77, "bonded": "Ta to 2 N and 4 Ta; C to 1 Ta; N to 3 Ta"}}, "at_the_top": {"bonds_to_the_slab_Å": {"Ta1–N(s)": [2.02, 2.1], "Ta1–Ta(s)": [2.85, 2.93, 2.96, 3.6], "C4–Ta(s)": [2.65], "N12–Ta(s)": [1.95, 2.27, 2.28]}, "own_bonds_Å": {"Ta1–C2": 2.42, "Ta1–C4": 2.31, "C2–C4": 1.45, "Ta1–C6": 2.34, "C4–C6": 1.46, "Ta1–C8": 2.41, "C6–C8": 1.42, "Ta1–C10": 2.41, "C2–C10": 1.42, "C8–C10": 1.43}, "bader_charge_e": -0.62, "bader_charges_e": {"Ta1": 1.41, "C2": -0.16, "C4": -0.29, "C6": -0.17, "C8": -0.15, "C10": -0.16, "N12": -1.41}, "work_function_eV": {"clean": 4.28, "with_it": 3.88}, "d_band_centre_of_the_bonded_atoms_when_clean_eV": 0.92, "largest_move_of_a_slab_atom_Å": 0.22, "wavenumbers_cm-1": "43 62 69 91 117 140 147 293 315 324 390 573 590 615 747 764 791 805 821 860 879 940 974 1026 1046 1079 1212 1289 1348 1383 1396 2952 3129 3138 3146 3156", "structure_Å": "Ta1 0.00 0.00 1.03; C2 1.34 1.13 2.69; H3 1.63 2.17 2.57; C4 2.03 0.00 2.13; H5 3.08 -0.02 1.80; C6 1.30 -1.20 2.55; H7 1.64 -2.22 2.38; C8 0.17 -0.77 3.30; H9 -0.59 -1.42 3.73; C10 0.17 0.65 3.34; H11 -0.60 1.27 3.80; N12 -3.24 1.18 0.40; Ta(s) -1.87 0.41 -1.24; Ta(s) 0.13 3.07 -0.86; Ta(s) 0.22 -2.24 -0.85; N(s) 0.19 1.03 -0.79; Ta(s) 2.40 0.33 -0.48; N(s) -1.35 -1.22 0.15; Ta(s) -5.07 0.44 -0.73; Ta(s) -3.11 2.93 -0.46"}}, "doubts": ["Some of these results are doubtful; see the notes after them."], "notes_on_the_results": {"doubts": ["On a rigid slab the saddle has no imaginary mode, so its lowest one is left out of the rates."]}, "run_times": ["a search for a fragment's poses with the learned potential PET-MAD (108 atoms): 510 s on 16 vCPUs (AMD EPYC).", "a search for a step's saddles with the learned potential PET-MAD (108 atoms): 1,020 s on 16 vCPUs (AMD EPYC).", "rev-vdW-DF2 search for a saddle and its ends in our DFT code, with the learned potential PET-MAD choosing the steps, 2 runs (108 atoms): 835 to 1,809 s each on 16 vCPUs (AMD EPYC, Intel Xeon).", "rev-vdW-DF2 relaxation of a slab in our DFT code (96 atoms): 72 s on 16 vCPUs (AMD EPYC).", "rev-vdW-DF2 single point on a slab in our DFT code, with a search for lower electronic states, 3 runs (96 to 108 atoms): 51 to 1,150 s each on 16 vCPUs (Intel Xeon).", "r²SCAN+rVV10 single point on a slab in our DFT code, with a search for lower electronic states, 2 runs (96 to 108 atoms): 439 to 514 s each on 16 vCPUs (Intel Xeon).", "optB88-vdW single point on a slab in our DFT code, with a search for lower electronic states, 2 runs (96 to 108 atoms): 78 to 122 s each on 16 vCPUs (AMD EPYC).", "RPBE single point on a slab in our DFT code, with a search for lower electronic states, 2 runs (96 to 108 atoms): 153 to 241 s each on 16 vCPUs (Intel Xeon).", "searches for saddles and their ends with a learned potential, and not DFT (108 atoms): 39 s on one shared H100.", "rev-vdW-DF2 force constants of an adsorbate by finite differences in our DFT code, 2 runs (108 atoms): 1,043 to 1,144 s each on 16 vCPUs (AMD EPYC)."]}